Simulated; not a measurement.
{"formula": "Mg8Cu2Zn", "space_group": "Immm", "property": "electric field gradients and quadrupole couplings", "method": {"name": "r²SCAN", "program": "dft", "known_error": "In our tests on 74 crystals, 83 quadrupole couplings of various elements lay typically 10% from the measured ones, and within 25% four times in five, though small ones can be far off."}, "notes": ["The gradients are for atoms at rest. Vzz is the tensor's principal value of largest size. A coupling is the size of eQVzz/h, for the isotope's tabulated quadrupole moment Q (Stone, IAEA, INDC(NDS)-0833, 2021). A site's number counts its element's sites in the structure's order."], "caution": "Some of these results are doubtful; see the notes after them.", "values": {"sites": {"Mg1": {"Vzz_1e21_V_per_m2": -1.14, "asymmetry": 0.63, "isotope": "25Mg", "quadrupole_coupling_size_MHz": 5.5, "highest_NQR_line_MHz": 1.55}, "Mg2": {"Vzz_1e21_V_per_m2": 0.41, "asymmetry": 0.07, "isotope": "25Mg", "quadrupole_coupling_size_MHz": 1.99, "highest_NQR_line_MHz": 0.597}, "Mg3": {"Vzz_1e21_V_per_m2": 0.86, "asymmetry": 0.2, "isotope": "25Mg", "quadrupole_coupling_size_MHz": 4.13, "highest_NQR_line_MHz": 1.23}, "Cu": {"Vzz_1e21_V_per_m2": 0.7, "asymmetry": 0.11, "Vzz_axis": "along b", "isotope": "63Cu", "quadrupole_coupling_size_MHz": 3.73, "highest_NQR_line_MHz": 1.87}, "Zn": {"Vzz_1e21_V_per_m2": -2.15, "asymmetry": 0.83, "isotope": "67Zn", "quadrupole_coupling_size_MHz": 6.35, "highest_NQR_line_MHz": 1.73}}}, "structure": {"cell": {"a": 4.47, "b": 7.016, "c": 13.253}, "sites": [["Mg", "4g", 0, 0.297, 0], ["Mg", "4i", 0, 0, 0.1569], ["Mg", "8l", 0, 0.2211, 0.3414], ["Cu", "4j", 0.5, 0, 0.3151], ["Zn", "2b", 0, 0.5, 0.5]], "relaxed_in": "r²SCAN", "starting_structure": "a calculated one from the Alexandria database"}, "ground_state": {"method": "r²SCAN", "program": "dft", "energy_above_hull_meV_per_atom": 66, "magnetic_order": "none"}, "notes_on_the_results": {"notes": ["At Cu, a coarser mesh of k-points changes the gradient by 14%.", "By Löwdin's projections, Cu's d orbitals hold 9.86 electrons, and dxy + dx²−y² − (dxz + dyz)/2 − dz² is 0.00, with z along the axis of Vzz. These counts move charge from anions to cations, so they compare only between sites with like neighbours, and to about 0.03 electron. A positive imbalance makes Vzz more positive, but uneven p orbitals, which aren't counted, often outweigh it.", "At Mg1, Mg2, Mg3 and Zn, a coarser mesh of k-points may change the gradient by up to a quarter, or by 0.04 × 10²¹ V/m² where it is small.", "Where the asymmetry is near 1, Vzz's sign and axis say little."]}, "run_times": {"this_property": ["r²SCAN single point with electric field gradients, 2 runs (11 atoms): 12 s (480 k-points) and 13 s (960 k-points) on 16 vCPUs (AMD EPYC).", "r²SCAN single point (11 atoms, 432 k-points): 33 s on 4 vCPUs (AMD EPYC).", "Together these used 8.9 vCPU-minutes."]}}